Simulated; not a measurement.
{"series": "CH3CNCH2*, on the clean faces of conductors", "what_changes": "the face", "about": "These values are gathered from the members' own records, and the series may have further members that aren't given here. A pair of members is compared in the methods that have both. The methods disagree on it if two put it in opposite orders, each by more than any stated margin, and it's otherwise too close to tell if one is within that margin. Signs are counted likewise. A percentage is null where the mean size is within the margin. Agreement between methods doesn't show that they're right.", "quantities": [{"quantity": "the energy of 3 CH4(g) + NH3(g) → CH3CNCH2* + 5 H2(g), in eV", "methods_and_checks": ["Plane-wave PAW DFT. rev-vdW-DF2 made the structures and vibrations, from starts that learned potentials proposed, and r²SCAN+rVV10, optB88-vdW and RPBE are single points on those structures. optB88-vdW is close kin to rev-vdW-DF2, so their agreement shows little, and RPBE has no dispersion, so it binds large fragments too weakly. A star marks what is adsorbed. Each fragment is alone in its cell on a clean face, where a film that grows is crowded and rough. Energies are electronic, with no zero-point energy unless they say so. Against 9 binding energies of H, O and small molecules on Ru, Rh and Ir, derived from measurements, the mean absolute error was 0.33 eV (29% of the mean size) in rev-vdW-DF2, 0.49 (43%) in r²SCAN+rVV10, 0.33 (29%) in optB88-vdW and 0.29 (25%) in RPBE. In rev-vdW-DF2, all of them were too strong. RPBE's error is mostly that of NH₃ and two alkanes, which it binds too weakly or not at all. In rev-vdW-DF2, 7 differences between them of over 0.2 eV (0.61 on average) were 25% off, and 100% had the right sign. So rev-vdW-DF2 missed our pass mark (0.2 eV and 25%, with differences under 50% off and 85% right in sign). Trends between faces are barely tested. No measured case had a halogen, a precursor or a large ligand, or was on Mo or a compound."], "members": [{"member": "CoSi₂(110)", "rev-vdW-DF2": 2.6, "r²SCAN+rVV10": 2.88, "optB88-vdW": 2.52, "RPBE": 3.94}, {"member": "IrAl(110)", "rev-vdW-DF2": 3.11, "r²SCAN+rVV10": 3.46, "optB88-vdW": 3.08, "RPBE": 4.55}, {"member": "NiSi(010)", "rev-vdW-DF2": 2.32, "r²SCAN+rVV10": 2.53, "optB88-vdW": 2.29, "RPBE": 3.78}, {"member": "NiSi(111)", "rev-vdW-DF2": 2.49, "r²SCAN+rVV10": 2.75, "optB88-vdW": 2.46, "RPBE": 3.96}, {"member": "RhAl(110)", "rev-vdW-DF2": 3.46, "r²SCAN+rVV10": 3.87, "optB88-vdW": 3.4, "RPBE": 4.99}, {"member": "δ-Ni₂Si(100)", "rev-vdW-DF2": 3.19, "r²SCAN+rVV10": 3.51, "optB88-vdW": 3.19, "RPBE": 4.42}, {"member": "θ-CuAl₂(001)", "rev-vdW-DF2": 2.58, "r²SCAN+rVV10": 2.93, "optB88-vdW": 2.44, "RPBE": 3.71}, {"member": "θ-CuAl₂(101)", "rev-vdW-DF2": 3.19, "r²SCAN+rVV10": 3.46, "optB88-vdW": 3.1, "RPBE": 4.53}], "agreement": {"margin": 0.05, "all methods but RPBE": {"on_each_member's_sign": {"agree": 8, "disagree": 0}, "on_each_pair's_order": {"agree": 23, "disagree": 0, "too_close_to_tell": 5}}, "all methods": {"on_each_member's_sign": {"agree": 8, "disagree": 0}, "on_each_pair's_order": {"agree": 21, "disagree": 4, "too_close_to_tell": 3}}, "r²SCAN+rVV10 against rev-vdW-DF2": {"on_each_member's_sign": {"agree": 8, "disagree": 0}, "on_each_pair's_order": {"agree": 24, "disagree": 0, "too_close_to_tell": 4}, "mean_difference": 0.306, "mean_absolute_difference_as_percent_of_the_mean_size": 10.7, "mean_absolute_difference_in_changes_between_members_as_percent_of_their_mean_size": 15.4}, "optB88-vdW against rev-vdW-DF2": {"on_each_member's_sign": {"agree": 8, "disagree": 0}, "on_each_pair's_order": {"agree": 24, "disagree": 0, "too_close_to_tell": 4}, "mean_difference": -0.0575, "mean_absolute_difference_as_percent_of_the_mean_size": 2.0, "mean_absolute_difference_in_changes_between_members_as_percent_of_their_mean_size": 10.6}, "RPBE against rev-vdW-DF2": {"on_each_member's_sign": {"agree": 8, "disagree": 0}, "on_each_pair's_order": {"agree": 21, "disagree": 3, "too_close_to_tell": 4}, "mean_difference": 1.37, "mean_absolute_difference_as_percent_of_the_mean_size": 47.7, "mean_absolute_difference_in_changes_between_members_as_percent_of_their_mean_size": 32.3}}}]}